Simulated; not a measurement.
{"property": "core-level binding energies and their shifts (XPS)", "surface": "α-cristobalite SiO₂(101) with 4.9 single silanols per nm²", "species": "pyridine (pyridine), adsorbed whole. No atom of it is within bonding distance of the surface. It accepts 1 hydrogen bond.", "structure_from": "r²SCAN+rVV10 in our DFT code relaxed it, after a search with a learned potential. It's the lowest structure found in which the adsorbate stays whole, and its reactions, which may lead lower, weren't searched for. In that functional it lies at -0.88 eV from the clean slab and the free adsorbate.", "series": ["Core levels after adsorption of aromatic rings on α-cristobalite SiO₂(101) with 4.9 single silanols per nm², changing the ring", "Core levels after adsorption of pyridine on hydroxylated crystalline oxides, changing the oxide", "Core levels after adsorption of pyridine on hydroxylated SiO₂, changing its form and face", "Core levels after adsorption of pyridine on the metals, nitrides and oxides that meet in selective deposition, changing the surface", "Core levels after adsorption of pyridine on α-cristobalite SiO₂(101), changing how the surface is ended"], "slab": "The slab was cut from the bulk crystal, with two sheets of tetrahedra. Its lowest layers are held at the bulk's places, and their cut bonds are capped with H. Its top was annealed with the learned potential PET-MAD-S 1.6, and r²SCAN+rVV10 then chose among several forms. Here its cell has 64 O, 32 Si, 21 H, 5 C and N in all, on 1.63 nm², which makes 0.61 of the added species per nm².", "definition": "A binding energy is the energy that takes one electron out of that atom's core shell, with the other electrons relaxed and the nuclei held, as in the main line of an X-ray photoelectron spectrum (XPS). It counts from the clean face's vacuum level, with the substrate's own lines held where they are on the clean face, as spectra are aligned in practice. A measured spectrum counts from the sample's Fermi level, and so lies several eV lower, so it's the distances between the lines here, the substrate's included, that compare with one. A shift is this line less the other, so that a positive one is a higher binding energy. Its initial-state part is the change in the depth of the shell's Kohn–Sham level without a hole, and its final-state part is the rest, which is negative where the hole is better screened. Satellites, multiplets and vibrations are left out.", "method": "Plane-wave PAW DFT in VASP 6.6.1, in r²SCAN, HSE06 and PBEsol, all on that one structure, with a cutoff of 450 eV, real-space projectors, Gaussian smearing of 0.05 eV, the Γ point, and the Coulomb kernel cut off across the vacuum. The PAW files are O, Si_GW, H, C and N_GW. Each energy is the difference of two self-consistent total energies, with and without the hole (ΔSCF). The hole is spherical and has no spin, and the rest of the core is frozen. The runs have no spin. The electron leaves the slab. Our own classical correction turns the thin slab, with a hole in every cell, into a thick solid with one hole. It treats the hole as a charge in a layered dielectric (after Komsa and Pasquarello, Phys. Rev. Lett. 110, 095505, 2013), whose permittivity is the slab's own answer to a field in r²SCAN. With a hole the bands' fillings are held, with few or no empty bands, so VASP's warnings of too few bands and of their order are expected. The energy is minimised until a step gains under 3 meV, or for at most 16 steps (twice, if those still gain over 30), in PBEsol from the ground state's orbitals, and then in each other functional from the last one's. That aims at the state which grows out of the ground state, though where the hole pulls an empty level down, electrons can drift into it. Charges are Bader's, from critic2, and count the hole's own. They're only a rough guide to a shift, since a hole makes its atom's basin swell, and the border between two atoms of one element moves easily. So a species' gain of Bader electrons overstates what the hole draws from the slab, most of all where its atom is bonded to the surface. A bond here is a distance within about 0.4 Å of the sum of two covalent radii.", "scale": "The calculation gives only differences, so each functional is made to match one measured line of each element, which no shift depends on: N 1s at 405.52 eV in NH3 gas (as given by Jana and Herbert, 2023); C 1s at 290.84 eV in CH4 gas (as given by Wang and Chong, 2025); O 1s at 539.9 eV in H2O gas (as given by Ozaki et al., 2016); Si 2p3/2 at 107.1 eV in SiH4 gas (our estimate from the 107.3 eV that Ozaki et al., 2016 give for Si 2p, which we take for the doublet's centre).", "known_errors": "Our lab check was on OH, water and small molecules on oxides, half of them on TiO₂. r²SCAN missed 14 measured shifts between two lines of one element in one sample by 0.30 eV on average, or 11% of their mean size (HSE06 by 0.31 eV and PBEsol by 0.29 eV), and by 1.1 at most, and had the right sign in 14 of the 14 of 0.2 eV or more. It missed 4 distances between lines of unlike elements by 0.34 eV on average, or 0.16% (HSE06 by 0.26 eV and PBEsol by 0.53 eV), and by 0.5 at most. That met our own marks. It had no case like this one, with such a species on this sort of substrate, so these values' errors may be larger. On the molecules by which we chose the PAW files, r²SCAN's shifts differed on average from those of all-electron PySCF, whose whole core relaxes, by 0.04 eV for N (1%; 8 molecules; 0.02 eV in the final-state part alone), 0.05 eV for C (1%; 10 molecules; 0.03 eV in the final-state part alone), 0.03 eV for O (2%; 8 molecules; 0.05 eV in the final-state part alone) and 0.18 eV for Si (7%; 6 molecules; 0.11 eV in the final-state part alone). In tests on a few insulators and semiconductors, a line moved by 0.03 eV on average and 0.16 at most with the holes twice as far apart, at the same coverage (21 holes, in PBEsol); by 0.03 eV on average and 0.10 at most with a thicker slab (9 holes, in PBEsol); by 0.01 eV on average and 0.08 at most with a finer k-mesh (15 holes, in PBEsol); by 0.03 eV on average and 0.13 at most with a cutoff of 600 eV and exact projectors (9 holes, in r²SCAN). Between our thin slabs of one compound, the distance of the substrate's own lines from each other varies by up to about 0.4 eV (0.7 in SrTiO₃). No shift of a surface species from a free molecule was checked against measurements, and such a one also has the error of the face's vacuum level. The lines are for this coverage, and include the field of the species in the other cells. In three PBEsol tests outside metals, a quarter of the coverage moved a line by 0.14 to 0.37 eV, or 14 to 27% of the species' change to the vacuum level. A line also depends on its structure: bonds 0.02 Å shorter moved one molecule's Hf 4f by 0.22 eV.", "substrate": {"about": "Its own lines are of a hole on one atom near the clean slab's middle, which is only 4 Å under its outermost atoms, moved by their initial-state shifts to the mean of that element's atoms there.", "binding_energy_eV": {"Si 2p3/2": {"r²SCAN": 108.64, "HSE06": 108.69, "PBEsol": 108.4}, "O 1s": {"r²SCAN": 537.97, "HSE06": 537.95, "PBEsol": 537.94}}, "electronic_permittivity_in_the_slab's_middle_in_r²SCAN": 2.2, "change_of_the_vacuum_level_from_the_clean_face's_in_r²SCAN_eV": -0.41}, "lines": [{"line": "N 1s", "atom": "N1", "which_is": "N in pyridine (which has no bond to the surface), bonded to 2 C", "atoms_like_it_with_itself": 1, "bond_lengths_ang": {"C": [1.34, 1.34]}, "hydrogen_bonds": ["accepted from O, 1.61 Å from the H"], "height_over_the_clean_face's_outermost_heavy_atom_ang": 1.3, "binding_energy_eV": {"r²SCAN": 405.05, "HSE06": 405.09, "PBEsol": 405.13}, "shifts": [{"from": "free pyridine's N bonded to 2 C", "eV": {"r²SCAN": 0.47, "HSE06": 0.47, "PBEsol": 0.44}, "initial-state_part_in_r²SCAN_eV": 1.3, "final-state_part_in_r²SCAN_eV": -0.83}], "in_r²SCAN": {"bader_charge_without_and_with_the_hole_e": [-1.34, -1.19], "species'_gain_of_bader_electrons_with_the_hole": 0.11, "correction_for_the_hole's_images_already_included_eV": 2.24}}, {"line": "C 1s", "atom": "C2", "which_is": "C in pyridine (which has no bond to the surface), bonded to H, N and C", "atoms_like_it_with_itself": 2, "bond_lengths_ang": {"H": [1.08], "N": [1.34], "C": [1.39]}, "height_over_the_clean_face's_outermost_heavy_atom_ang": 1.3, "binding_energy_eV": {"r²SCAN": 291.45, "HSE06": 291.5, "PBEsol": 291.45}, "shifts": [{"from": "free pyridine's C bonded to H, N and C", "eV": {"r²SCAN": 0.11, "HSE06": 0.11, "PBEsol": 0.06}, "initial-state_part_in_r²SCAN_eV": 0.85, "final-state_part_in_r²SCAN_eV": -0.74}], "in_r²SCAN": {"bader_charge_without_and_with_the_hole_e": [0.57, -0.69], "species'_gain_of_bader_electrons_with_the_hole": 0.08, "range_of_the_like_atoms'_initial-state_shifts_from_this_one_eV": [0.0, 0.09], "correction_for_the_hole's_images_already_included_eV": 2.24}}, {"line": "C 1s", "atom": "C3", "which_is": "C in pyridine (which has no bond to the surface), bonded to H and 2 C", "atoms_like_it_with_itself": 3, "bond_lengths_ang": {"H": [1.08], "C": [1.38, 1.39]}, "height_over_the_clean_face's_outermost_heavy_atom_ang": 2.3, "binding_energy_eV": {"r²SCAN": 290.79, "HSE06": 290.82, "PBEsol": 290.85}, "shifts": [{"from": "free pyridine's C bonded to H and 2 C (the one at 290.70 eV in r²SCAN, 1.39 and 1.39 Å from its heavy neighbours)", "eV": {"r²SCAN": 0.09, "HSE06": 0.08, "PBEsol": 0.04}, "initial-state_part_in_r²SCAN_eV": 0.72, "final-state_part_in_r²SCAN_eV": -0.63}], "in_r²SCAN": {"bader_charge_without_and_with_the_hole_e": [0.07, -1.22], "species'_gain_of_bader_electrons_with_the_hole": 0.07, "range_of_the_like_atoms'_initial-state_shifts_from_this_one_eV": [-0.1, 0.24], "correction_for_the_hole's_images_already_included_eV": 2.28}}], "agreement_of_the_functionals": {"shifts_whose_sign_they_agree_on": 1, "shifts_whose_sign_they_disagree_on": 0, "other_shifts_within_0.1_eV_of_zero_in_one_or_more": 2, "their_mean_span": "0.04 eV, or 19% of the shifts' mean size"}, "structure": {"about": "In Å, with z along the outward normal. The atoms with lines are numbered, and the rest of the species and the slab's nearest atoms follow.", "cell_ang": [[12.857, 0.0, 0.0], [-2.052, 12.692, 0.0], [0.0, 0.0, 21.0]], "atoms": ["N1 0.00 0.00 0.00", "C2 -1.29 -0.34 -0.01", "C3 0.52 -2.10 1.00", "C -0.83 -2.45 1.00", "C -1.75 -1.56 0.47", "C 0.89 -0.87 0.49", "H -1.15 -3.41 1.37", "H -2.81 -1.79 0.42", "H -1.98 0.38 -0.44", "H 1.93 -0.57 0.46", "H 1.27 -2.78 1.39", "H 0.50 1.24 -0.89", "O 0.81 1.87 -1.64", "O -3.47 0.65 -2.62", "O -4.82 -1.01 -1.18", "O -1.36 -4.40 -1.33", "H -8.50 -0.46 -1.45", "H -5.56 -1.60 -1.01", "O -0.96 0.76 -3.39", "H 3.16 2.04 -1.05", "H -3.80 -4.42 -1.27", "H -1.15 -5.34 -1.31", "Si 0.58 1.15 -3.08", "O -8.42 -1.42 -1.57", "Si -2.42 1.40 -3.60", "O 1.38 -0.25 -3.16"]}, "run_times": ["the ground state of a slab in VASP, in PBEsol and then r²SCAN and then HSE06, with its answer to a field (123 atoms): 1,517 s on 16 vCPUs (AMD EPYC).", "a core hole of a slab in VASP, in PBEsol and then r²SCAN and then HSE06, 3 runs (123 atoms): 583 to 809 s each on 16 vCPUs (AMD EPYC, Intel Xeon)."]}